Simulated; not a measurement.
{"formula": "CsAgPaSe3", "space_group": "Cmcm", "property": "magnetic ground state among collinear orders", "method": {"name": "r²SCAN+rVV10", "program": "dft", "known_error": "On compounds of Ce, Yb and the actinides in our tests, it told rightly whether a magnet has a net moment or is an antiferromagnet in 29 of 41, and gave moments to 30 of 43 that have no magnetic order. Its competing phases and elements may have used any of our builds. Put on one zero, their energies agreed within 0.13 meV per atom in nine of ten, but about one magnetic run in fifty ended in another state."}, "notes": ["The moments are spins alone, and a site's is that within a sphere whose radius is about 0.4 of its atom's shortest bond.", "The values with spin–orbit coupling rest on a further run, with no atom moved and the spins started along c. All the others leave it out.", "Few compounds of Pa have been made, so a missing competing phase is likelier than usual.", "A partly filled 5f shell has several states in r²SCAN, and a calculation can end in one that is up to 0.1 eV per atom above the lowest, with another gap and another ranking of the magnetic orders.", "The moments on protactinium are the spins alone, without the orbital moment, which opposes the spin and is usually as large or larger. The real moments on protactinium, and their order, may be quite different, or they may vanish.", "The fillings of the 5f orbitals in these states weren't compared, so some of the difference between them may not be a coupling of the spins.", "r²SCAN puts the filled 5f levels of protactinium too high and the empty ones too low, so the real gap may be much wider than r²SCAN's.", "With spin–orbit coupling a gap in r²SCAN+rVV10 is usually too narrow, so it needn't be nearer the real one than the gap without."], "caution": "Some of these results are doubtful; see the notes after them.", "values": {"magnetic_order": "antiferromagnetic", "kind_of_order_is_decided_in_this_method": true, "net_moment_μB_per_formula_unit": 0.0, "site_moments_μB": {"Pa": [1.0, -1.0]}, "with_spin_orbit": {"sizes_of_spin_moments_μB": {"Pa": 0.91}}, "without_it_on_the_same_k_points": {"sizes_of_spin_moments_μB": {"Pa": 1.0}}, "list_of_orders": [{"order": "the ground state's order (spins opposed in all of the Pa–Pa pairs at 4.19 Å, all at 5.46 Å and half at 8.17 Å)", "energy_meV_per_magnetic_atom": -128}, {"order": "spins opposed in all of the Pa–Pa pairs at 4.19 Å, half at 5.46 Å and half at 8.17 Å", "energy_meV_per_magnetic_atom": -127}, {"order": "spins opposed in all of the Pa–Pa pairs at 4.19 Å, none at 5.46 Å and half at 8.17 Å", "energy_meV_per_magnetic_atom": -126}, {"order": "parallel spins", "energy_meV_per_magnetic_atom": 0}]}, "structure": {"cell": {"a": 4.28, "b": 15.567, "c": 10.966}, "sites": [["Cs", "4c", 0, 0.2553, 0.25], ["Ag", "4c", 0, 0.5418, 0.25], ["Pa", "4a", 0, 0, 0], ["Se", "4c", 0, 0.9402, 0.25], ["Se", "8f", 0, 0.3779, 0.5411]], "relaxed_in": "r²SCAN+rVV10", "starting_structure": "a guess, made by putting other elements into another crystal's structure, and relaxing or resizing it with learned potentials"}, "ground_state": {"method": "r²SCAN+rVV10", "program": "dft", "energy_above_hull_meV_per_atom": 4}, "notes_on_the_results": {"notes": ["By their coarse meshes of k-points, the list's energies can be several meV off.", "Spins are opposed in all of the Pa–Pa pairs at 4.28 Å and in all at 5.48 Å. The spins form alternating (112) layers, 3.3 Å apart. The pairs that Se bridges at over 140° are Pa–Se–Pa at 5.48 Å (142°), all opposed.", "This is the lowest state found from ten collinear starts. The list's distances and energies, per Pa, are from rougher runs with fewer k-points, on the structure relaxed from parallel spins. With the two compared states relaxed and with the full k-points, this state lies 146 meV per Pa below parallel spins. The list leaves out further states, from 0.0 up. In the list, the state at 0 is a metal.", "The ground state's band edges weren't searched for again with spin–orbit coupling, so its gap with that may be too wide."]}}